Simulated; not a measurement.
{"formula": "Na2Ce2Br7", "space_group": "Imm2", "property": "refractive index and optical absorption", "method": {"name": "r²SCAN+U by independent particles, moved to HSE06's gap, without excitons, local fields, phonons or spin–orbit coupling", "program": "dft", "known_error": "We have no test on magnets, and in our tests on 54 other crystals with direct gaps over 1.2 eV, it missed the refractive index measured below the gap by 3% on average."}, "notes": ["Spin–orbit coupling, which is left out, splits a partly filled f shell, and may change the gap and this spectrum markedly.", "The onsets share the error of HSE06's gap. We have no test on such magnets, and in our tests on 44 magnetic insulators of 3d metals HSE06 missed the measured gap by 0.7 eV on average.", "Coordinates of k are in the reciprocal axes of the conventional cell.", "The remaining notes are on the crystal's structure and ground state.", "In our tests on UO₂, CeO₂ and CeF₃, the gap in r²SCAN+U was about 1 to 3 eV too narrow (against the measured gaps in Chen and Kaltsoyannis, J. Phys. Chem. C 126, 11426, 2022; Lukens et al., Chemical Science, 2023; and Itoh et al., Journal of Luminescence, 2009).", "r²SCAN+U can choose the wrong magnetic order, or give one to a crystal that really has none."], "caution": "Some of these results are doubtful; see the notes after them.", "structure": {"cell": {"a": 4.333, "b": 15.957, "c": 9.371}, "sites": [["Na", "4d", 0, 0.2345, 0], ["Ce", "2a", 0, 0, 0.2634], ["Ce", "2b", 0, 0.5, 0.1969], ["Br", "2a", 0, 0, 0.927], ["Br", "4d", 0, 0.1077, 0.529], ["Br", "4d", 0, 0.3169, 0.3052], ["Br", "4d", 0, 0.3747, 0.6994]], "relaxed_in": "r²SCAN+U (U = 1 eV on Ce)", "starting_structure": "a calculated one from the Alexandria database"}, "values": {"refractive_index_at_long_wavelengths": 2.31, "electronic_permittivity": 5.41, "refractive_index_at_589_nm": 2.29, "refractive_index_at_589_nm_by_polarisation": {"along a": 1.79, "along b": 1.99, "along c": 3.11}, "birefringence_at_long_wavelengths": 0.751, "birefringence_at_589_nm": 1.358, "abbe_number": null, "onset_of_direct_absorption_at_1_per_μm_eV": 1.19, "onset_above_band_gap_eV": 0.36, "onset_of_direct_absorption_at_10_per_μm_eV": 1.19, "direct_absorption_at_589_nm_per_μm": 4.8, "efficiency_of_an_ideal_solar_cell_0.5_μm_thick_by_direct_absorption_percent": 17.4}, "ground_state": {"method": "r²SCAN+U", "program": "dft", "energy_above_hull_meV_per_atom": 43, "magnetic_order": "ferromagnetic", "kind_of_order_is_decided_in_this_method": false}, "notes_on_the_results": {"notes": ["Every transition is moved up by 0.93 eV, which makes the least direct gap 1.19 eV, as in HSE06. The band gap in HSE06 is 0.83 eV, and without a phonon or the flip of a spin nothing is absorbed between the two.", "The transition across r²SCAN+U's least direct gap, at a point near k = (0.25, 0.95, 0.33), is weak: its Kane energy 2|p|²/m is 0.02 eV, as a mean over polarisations (0.02 along a, 0.00 along b and 0.04 along c). No transition at that point up to 3.0 eV higher has a mean Kane energy of 1 eV. But absorption is strong just above that gap, so the transition across the least direct gap doesn't describe the edge.", "Some polarisation reaches 1 per μm at 1.19 eV, and at 2.39 eV all of them do, a spread of 1.20 eV. By axis, it is first reached at 1.19 eV along a, 2.39 eV along b and 1.19 eV along c. In between, the strongest absorption falls back to 0.00 per μm, at 2.00 eV.", "Up to 8 eV, the mean ε₂, smoothed by 0.1 eV, has peaks of 8.1 at 1.3 eV, 1.7 at 2.2 eV, 1.8 at 2.8 eV and 5.6 at 7.5 eV.", "Light of 589 nm lies above the direct gap, so the index there is the real part of a complex one, which we haven't tested and which can change fast with the wavelength. The mean index rises by 0.1490 from 656 to 486 nm, for an Abbe number of 8.7, which doesn't count, since the crystal absorbs at or near those wavelengths.", "The mean indices, the absorption, its onsets and the efficiency are from n and k averaged over the three principal polarisations, whose permittivities are the eigenvalues of the complex tensor. The electronic permittivity is the mean of those eigenvalues in the static limit, and so needn't be the mean index squared. At 589 nm the three polarisations have indices of 1.77, 1.99 and 3.12, and coefficients 4πk/λ of 0.41, 0.06 and 14 per μm. The calculated state has less symmetry than the space group, so the principal polarisations aren't those that the space group singles out, and this spectrum is that of one domain. The onsets that are given for single polarisations are for linear ones, which needn't be these. Where the polarisations differ much, a real film or powder can be far from their mean, depending on its grains' size and orientation.", "Sunlight (AM1.5G) offers 52.8 mA/cm² above the band gap of 0.83 eV, of which a film 500 nm thick on a mirror, with no reflection at its front, absorbs 35.3 by direct transitions. With only the radiative loss of a perfect absorber with that gap, a film's efficiency would be 17.4%. That is as uncertain as the absorption near the edge.", "At photon energies where a polarisation has a negative ε₁ and an ε₂ under 0.05, it reflects light and hardly absorbs it, so its k counts as zero in the absorption, the onsets and the efficiency.", "The shift exceeds the gap that it corrects, so the strength of the absorption near the edge is uncertain. Where that absorption is strong, the index is uncertain too, even at long wavelengths. In a magnet one shift for all transitions is crude, and those within an ion's own shell, which colour many such crystals, are missing. Its magnetic order, with its orbitals, has less symmetry than the given structure, and so adds to any difference between polarisations. Domains, or warmth, would average that part out. r²SCAN+U misplaces the f levels of Ce, so the transitions from or to them are unreliable.", "The order of its orbitals, or a slight distortion, splits polarisations that the given structure makes alike, so the spread of the onsets is unsure, and the birefringence may owe something to that order.", "The remaining notes are on the crystal's structure and ground state.", "The magnetic order is undecided, since the lowest states are too close to rank with confidence.", "The magnetic order is in doubt, since the runs that ranked the orders may have filled the orbitals differently.", "An order of the f orbitals shifts atoms by up to 0.03 Å, which is averaged out in the structure that is given."]}, "run_times": {"this_property": ["HSE06 single point with band energies, 2 runs (11 atoms, 24 k-points, bands at 7 k-points, spin-polarised): 12 to 39 min each on 16 vCPUs (Intel Xeon).", "PBEsol+U single point, 2 runs (11 atoms, 10 k-points, spin-polarised): 36 s to 3.2 min each on 4 vCPUs (Intel Xeon).", "PBEsol+U search for the lowest filling of the orbitals (11 atoms, 10 k-points, spin-polarised, light settings): 1.8 min on 4 vCPUs (Intel Xeon).", "r²SCAN+U single point with independent-particle optics, 2 runs (11 atoms, 135 k-points, spin-polarised): 6.9 min (1 k-point for the optics, 39 empty bands) and 24 min (82 empty bands, k·p interpolation between the k-points) on 16 vCPUs (Intel Xeon).", "Together these used 22 vCPU-hours."]}}